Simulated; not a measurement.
{"formula": "Na2CaNpCl8", "space_group": "P2/m", "property": "effective masses", "method": {"name": "r²SCAN+rVV10 without spin–orbit coupling or phonons, as the bare bands' conductivity masses, averaged over each edge's carriers at 300 K", "program": "The DFT code and BoltzTraP2 26.3.1"}, "notes": ["A carrier's mass is the harmonic mean over directions.", "The distance to the next band is the least at one k-point, among the states within 0.1 eV of the edge.", "A density-of-states mass is that of one band with both spins which would hold as many carriers.", "The moments are held in their order, which a real crystal may have lost at 300 K. Another order, even of nearly the same energy, can halve or double a heavy mass.", "Values are capped at 50 mₑ. A heavier mass is only rough, and the interpolation's noise can make it far too light.", "In reality an actinide's 5f bands are much changed by spin–orbit coupling and by correlation, which are left out, so the figures for any edge that is made of them are only a rough guide.", "Coordinates of k are in the reciprocal axes of the conventional cell.", "The remaining notes are on the crystal's structure and ground state.", "A partly filled 5f shell has several states in r²SCAN, and a calculation can end in one that is up to 0.1 eV per atom above the lowest, with another gap and another ranking of the magnetic orders.", "The ground state's moments on neptunium are the spins alone, without the orbital moments that spin–orbit coupling brings. The real moments on neptunium, and their order, may be quite different, or they may vanish.", "r²SCAN puts the filled 5f levels of neptunium too high and the empty ones too low, so the real gap may be much wider than r²SCAN's, as it was by 1.5 to 2 eV in our tests of three dioxides.", "With spin–orbit coupling a gap in r²SCAN+rVV10 is usually too narrow, so it needn't be nearer the real one than the gap without.", "r²SCAN+rVV10 can choose the wrong magnetic order, or give one to a crystal that really has none."], "caution": "Some of these results are doubtful; see the notes after them.", "values": {"electron_mass_mₑ": 15, "electron_masses_by_direction_mₑ": {"along b": 6.4, "at 3° from [101]": 22, "at 6° from [10−1]": "over 50"}, "electron_density_of_states_mass_mₑ": 11, "effective_density_of_conduction_states_at_300_K_per_cm3": 8.7e+20, "conduction_bottom_at": "zone-boundary point k = (0.5, 0.5, −0.5)", "distance_to_the_next_conduction_band_of_its_spin_eV": 0.0, "distance_to_the_conduction_bottom_of_the_other_spin_eV": 0.55, "hole_mass_mₑ": 16, "hole_masses_by_direction_mₑ": {"at 5° from a": 9.9, "along b": 19, "at 5° from the normal to the ab plane": 26}, "hole_density_of_states_mass_mₑ": 7.7, "effective_density_of_valence_states_at_300_K_per_cm3": 5.4e+20, "valence_top_at": "zone-boundary point k = (0.5, 0.5, 0)", "distance_to_the_next_valence_band_of_its_spin_eV": 0.0, "distance_to_the_valence_top_of_the_other_spin_eV": 0.15}, "structure": {"cell": {"a": 6.153, "b": 8.247, "c": 6.47, "beta": 92.24}, "sites": [["Na", "2i", 0, 0.2368, 0], ["Ca", "1g", 0.5, 0, 0.5], ["Np", "1h", 0.5, 0.5, 0.5], ["Cl", "2m", 0.2392, 0, 0.1719], ["Cl", "2n", 0.2449, 0.5, 0.171], ["Cl", "4o", 0.2677, 0.2657, 0.6544]], "relaxed_in": "r²SCAN+rVV10", "starting_structure": "a calculated one from the Alexandria database"}, "ground_state": {"method": "r²SCAN+rVV10", "program": "dft", "energy_above_hull_meV_per_atom": 37, "magnetic_order": "ferromagnetic", "kind_of_order_is_decided_in_this_method": false}, "notes_on_the_results": {"notes": ["Electrons, whose edge lies at the zone-boundary point k = (0.5, 0.5, −0.5): 6.41 mₑ along b, 22.0 at 3° from [101] and 200 at 6° from [10−1], with a harmonic mean of 14.5. Their density-of-states mass, that of one band with both spins which would hold as many carriers as all their valleys do, is 10.6 mₑ. At the edge's own wavevector, the next band of its spin lies 0.16 eV higher. Among the states within 0.1 eV of the edge, that vertical distance falls to zero. The other spin's edge lies about 0.55 eV higher.", "HSE06 puts the valence top at zone-boundary point k = (0.5, 0, 0), so the holes' masses may differ from these.", "The gap of these bands, 1.73 eV, is well under HSE06's, 3.07, so their edges may be other states than the real ones, or have other shapes.", "The remaining notes are on the crystal's structure and ground state.", "The magnetic order is undecided, since the states that were compared may fill their orbitals differently."], "on_the_method": {"known_error": "We have no test on magnets or on bands as narrow as its electrons' and holes', whose masses depend strongly on the functional, and whose real carriers often hop as small polarons."}}, "run_times": {"this_property": ["r²SCAN+rVV10 single point with band energies, 4 runs (12 atoms, 108 k-points, spin-polarised): from 41 s (bands at 298 k-points) to 2.1 min (bands at 320 k-points) on 16 vCPUs, summing to 6.0 min.", "BoltzTraP2, band interpolation and Boltzmann transport (12 atoms, 11 bands, 316 irreducible k-points): 4 s on 4 vCPUs (AMD EPYC).", "Together these used 96 vCPU-minutes."]}}